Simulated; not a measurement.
{"formula": "La2AgInS5", "space_group": "Cmc2_1", "property": "piezoelectric response", "method": {"name": "r²SCAN, from the Berry phases and stresses of strained cells, the Born charges and the vibrations at Γ, at 0 K", "program": "dft", "known_error": "In our tests of r²SCAN on three crystals like wurtzite, d₃₃ was 2 to 20% from the measured one, and a soft crystal's coefficients, or those whose electrons' and atoms' parts largely cancel, can be much further off."}, "notes": ["The coefficients are the independent ones of one domain, in Voigt's notation, with x along a and y in the plane of a and b. e is for a held strain, and d for a free crystal. Both change sign in the inverted crystal.", "The remaining notes are on the crystal's structure and ground state.", "r²SCAN puts Cu's and Ag's filled d levels too high, so such a compound's gap is typically 0.6 to 1.1 eV too narrow, and can close."], "values": {"largest_longitudinal_e_C_per_m2": 0.71, "largest_longitudinal_d_pC_per_N": 11.7, "largest_shear_d_pC_per_N": 18.4, "size_of_hydrostatic_d_pC_per_N": 2.0, "largest_longitudinal_g_mV_m_per_N": 48.8, "largest_thickness_coupling_k2_percent": 2.2, "largest_shear_thickness_coupling_k2_percent": 4.1, "largest_clamped_film_e31f_C_per_m2": 0.59, "largest_harvesting_figure_GPa": 1.5, "e_C_per_m2": {"e15": 0.2, "e24": -0.41, "e31": 0.22, "e32": 0.21, "e33": -0.71}, "d_pC_per_N": {"d15": 7.4, "d24": -18.4, "d31": 4.0, "d32": 5.7, "d33": -11.7}, "elastic_constants_GPa": {"C11": 136, "C12": 48.2, "C13": 51.9, "C22": 90.6, "C23": 42.7, "C33": 99.3, "C44": 22.2, "C55": 27.2, "C66": 26.7}}, "structure": {"cell": {"a": 4.091, "b": 17.466, "c": 11.437}, "sites": [["Ag", "4a", 0, 0.2283, 0], ["La", "4a", 0, 0.1166, 0.2901], ["La", "4a", 0, 0.1264, 0.67], ["In", "4a", 0, 0.4131, 0.4665], ["S", "4a", 0, 0.0313, 0.0553], ["S", "4a", 0, 0.3, 0.3269], ["S", "4a", 0, 0.3071, 0.6462], ["S", "4a", 0, 0.3691, 0.9837], ["S", "4a", 0, 0.4872, 0.2716]], "relaxed_in": "r²SCAN", "starting_structure": "a calculated one from the Alexandria database"}, "ground_state": {"method": "r²SCAN", "program": "dft", "energy_above_hull_meV_per_atom": 34, "magnetic_order": "none"}, "notes_on_the_results": {"notes": ["The longitudinal e is largest in size along c, at −0.71 C/m². Of that, +0.13 comes from the electrons with the atoms held, and −0.84 from the atoms' shifts.", "A plate's most nearly longitudinal thickness vibration has a coupling k² of up to 2.2%, with the plate's normal along c. Along it, the static permittivity with the cell held is 26.0, and the stiffness against stretching is 99 GPa. A shear thickness vibration's k² is up to 4.1%, with the normal along b. Its motion is along (x, y, z) = (0.00, 0.00, 1.00), with an e of 0.41 C/m² in size and a stiffness at zero field of 22.2 GPa. The static permittivity along that normal is 20.1.", "In a film that its substrate holds in the plane, the transverse coefficient e₃₁,f, which is the charge on its faces for a stretch in the plane, is up to 0.59 C/m² in size, with the film's normal along c. With that normal, e₃₁,f is +0.59 C/m² for a stretch along (x, y, z) = (1.00, 0.00, 0.00), against +0.52 for one across that. Of the +0.59, −0.26 comes from the electrons with the atoms held, and +0.85 from the atoms' shifts. The harvesting figure e₃₁,f²/ε is up to 1.5 GPa, with the normal along c, where the film's relative permittivity is 26.6.", "In size, the largest longitudinal d is 11.7 pC/N, along c. The largest voltage coefficient g of a plate with electrodes on its faces, which is d over the free crystal's permittivity, both along its normal, is 48.8 mV m/N, along c. The largest shear coefficient of any cut is 18.4 pC/N in size, with the field along b, and the shear in a plane that contains the field. The hydrostatic coefficient, which is the polarisation that an equal pressure on all sides gives, is 2.0 pC/N in size. For a field along the polar axis, in whichever sense gives the larger result, the least of the three principal strain coefficients is −5.7 pC/N."]}, "run_times": {"this_property": ["r²SCAN DFPT Γ-point phonons, permittivity and Born charges with their ground state (18 atoms, 40 k-points, further k-points of its own for the field's response): 95 s on 16 vCPUs (Intel Xeon).", "r²SCAN single point with Berry-phase polarisation, 7 runs (18 atoms, 192 k-points): 22 to 62 s each on 16 vCPUs (Intel Xeon), summing to 4.2 min.", "Together these used 93 vCPU-minutes."]}}